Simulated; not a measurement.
{"formula": "C10H15ClN4O4", "space_group": "P2_1", "property": "electric field gradients and quadrupole couplings", "method": {"name": "r²SCAN+rVV10", "program": "dft", "known_error": "In our tests on 74 crystals, 83 quadrupole couplings of various elements lay typically 10% from the measured ones, and within 25% four times in five, though small ones can be far off."}, "notes": ["The gradients are for atoms at rest. Vzz is the tensor's principal value of largest size. A coupling is the size of eQVzz/h, for the isotope's tabulated quadrupole moment Q (Stone, IAEA, INDC(NDS)-0833, 2021). A site's number counts its element's sites in the structure's order.", "Our tests had no ²H, and no ¹⁴N in a molecule. Where water or a CH₃, NH₃ or NH₄ group turns, a measured coupling is an average, and can be far smaller.", "The remaining notes are on the crystal's structure and ground state.", "In a crystal of molecules, the gap in r²SCAN+rVV10 was typically 35 to 45% narrower than by G₀W₀ in our tests."], "caution": "Some of these results are doubtful; see the notes after them.", "structure": {"cell": {"a": 9.439, "b": 5.138, "c": 12.678, "beta": 106.21}, "sites": [["C", "2a", 0.0275, 0, 0.09], ["C", "2a", 0.0464, 0.8037, 0.1822], ["C", "2a", 0.1406, 0.5919, 0.5067], ["C", "2a", 0.1888, 0.8006, 0.3734], ["C", "2a", 0.2351, 0.8816, 0.7396], ["C", "2a", 0.2805, 0.0872, 0.1368], ["C", "2a", 0.2837, 0.8951, 0.4729], ["C", "2a", 0.3099, 0.894, 0.2303], ["C", "2a", 0.3142, 0.8841, 0.8613], ["C", "2a", 0.3252, 0.7423, 0.6737], ["H", "2a", 0.0048, 0.1913, 0.1199], ["H", "2a", 0.049, 0.3145, 0.7858], ["H", "2a", 0.0202, 0.8898, 0.6806], ["H", "2a", 0.065, 0.4441, 0.979], ["H", "2a", 0.0555, 0.6059, 0.1519], ["H", "2a", 0.0959, 0.4521, 0.5525], ["H", "2a", 0.2238, 0.0875, 0.7144], ["H", "2a", 0.2468, 0.9784, 0.9072], ["H", "2a", 0.2629, 0.2817, 0.1675], ["H", "2a", 0.3333, 0.7023, 0.2002], ["H", "2a", 0.3357, 0.5374, 0.6967], ["H", "2a", 0.3737, 0.0937, 0.1018], ["H", "2a", 0.4034, 0.9515, 0.2976], ["H", "2a", 0.4221, 0.9767, 0.8785], ["H", "2a", 0.4342, 0.8268, 0.6871], ["O", "2a", 0.0959, 0.7629, 0.7196], ["O", "2a", 0.1549, 0.0129, 0.0507], ["O", "2a", 0.3796, 0.2511, 0.4136], ["O", "2a", 0.4015, 0.2104, 0.5888], ["N", "2a", 0.098, 0.6179, 0.3981], ["N", "2a", 0.1786, 0.8711, 0.2692], ["N", "2a", 0.2504, 0.7518, 0.5564], ["N", "2a", 0.3599, 0.1274, 0.4925], ["Cl", "2a", 0.346, 0.5581, 0.9177]], "relaxed_in": "r²SCAN+rVV10", "starting_structure": "a measured one from the Crystallography Open Database"}, "values": {"sites": {"C1": {"Vzz_1e21_V_per_m2": 3.85, "asymmetry": 0.35}, "C2": {"Vzz_1e21_V_per_m2": 3.01, "asymmetry": 0.27}, "C3": {"Vzz_1e21_V_per_m2": -2.31, "asymmetry": 0.55}, "C4": {"Vzz_1e21_V_per_m2": 1.38, "asymmetry": 0.65}, "C5": {"Vzz_1e21_V_per_m2": 2.67, "asymmetry": 0.27}, "C6": {"Vzz_1e21_V_per_m2": 3.58, "asymmetry": 0.26}, "C7": {"Vzz_1e21_V_per_m2": -3.03, "asymmetry": 0.95}, "C8": {"Vzz_1e21_V_per_m2": 3.3, "asymmetry": 0.45}, "C9": {"Vzz_1e21_V_per_m2": 5.09, "asymmetry": 0.17}, "C10": {"Vzz_1e21_V_per_m2": 4.0, "asymmetry": 0.26}, "H1": {"Vzz_1e21_V_per_m2": 2.63, "asymmetry": 0.07, "isotope": "2H", "quadrupole_coupling_size_MHz": 0.182, "highest_NQR_line_MHz": 0.139}, "H2": {"Vzz_1e21_V_per_m2": 2.76, "asymmetry": 0.07, "isotope": "2H", "quadrupole_coupling_size_MHz": 0.191, "highest_NQR_line_MHz": 0.146}, "H3": {"Vzz_1e21_V_per_m2": 2.88, "asymmetry": 0.17, "isotope": "2H", "quadrupole_coupling_size_MHz": 0.199, "highest_NQR_line_MHz": 0.158}, "H4": {"Vzz_1e21_V_per_m2": 2.75, "asymmetry": 0.08, "isotope": "2H", "quadrupole_coupling_size_MHz": 0.19, "highest_NQR_line_MHz": 0.146}, "H5": {"Vzz_1e21_V_per_m2": 2.66, "asymmetry": 0.06, "isotope": "2H", "quadrupole_coupling_size_MHz": 0.184, "highest_NQR_line_MHz": 0.141}, "H6": {"Vzz_1e21_V_per_m2": 2.84, "asymmetry": 0.1, "isotope": "2H", "quadrupole_coupling_size_MHz": 0.196, "highest_NQR_line_MHz": 0.152}, "H7": {"Vzz_1e21_V_per_m2": 2.56, "asymmetry": 0.04, "isotope": "2H", "quadrupole_coupling_size_MHz": 0.177, "highest_NQR_line_MHz": 0.135}, "H8": {"Vzz_1e21_V_per_m2": 2.63, "asymmetry": 0.05, "isotope": "2H", "quadrupole_coupling_size_MHz": 0.182, "highest_NQR_line_MHz": 0.138}, "H9": {"Vzz_1e21_V_per_m2": 2.6, "asymmetry": 0.07, "isotope": "2H", "quadrupole_coupling_size_MHz": 0.18, "highest_NQR_line_MHz": 0.138}, "H10": {"Vzz_1e21_V_per_m2": 2.63, "asymmetry": 0.07, "isotope": "2H", "quadrupole_coupling_size_MHz": 0.181, "highest_NQR_line_MHz": 0.139}, "H11": {"Vzz_1e21_V_per_m2": 2.69, "asymmetry": 0.07, "isotope": "2H", "quadrupole_coupling_size_MHz": 0.186, "highest_NQR_line_MHz": 0.143}, "H12": {"Vzz_1e21_V_per_m2": 2.68, "asymmetry": 0.07, "isotope": "2H", "quadrupole_coupling_size_MHz": 0.185, "highest_NQR_line_MHz": 0.142}, "H13": {"Vzz_1e21_V_per_m2": 2.72, "asymmetry": 0.09, "isotope": "2H", "quadrupole_coupling_size_MHz": 0.188, "highest_NQR_line_MHz": 0.145}, "H14": {"Vzz_1e21_V_per_m2": 2.72, "asymmetry": 0.05, "isotope": "2H", "quadrupole_coupling_size_MHz": 0.188, "highest_NQR_line_MHz": 0.144}, "H15": {"Vzz_1e21_V_per_m2": 2.74, "asymmetry": 0.09, "isotope": "2H", "quadrupole_coupling_size_MHz": 0.189, "highest_NQR_line_MHz": 0.146}, "O1": {"Vzz_1e21_V_per_m2": 16.1, "asymmetry": 0.9, "isotope": "17O", "quadrupole_coupling_size_MHz": 9.98, "highest_NQR_line_MHz": 2.68}, "O2": {"Vzz_1e21_V_per_m2": -18.8, "asymmetry": 0.86, "isotope": "17O", "quadrupole_coupling_size_MHz": 11.7, "highest_NQR_line_MHz": 3.15}, "O3": {"Vzz_1e21_V_per_m2": -20.8, "asymmetry": 0.96, "isotope": "17O", "quadrupole_coupling_size_MHz": 12.9, "highest_NQR_line_MHz": 3.43}, "O4": {"Vzz_1e21_V_per_m2": 20.7, "asymmetry": 0.95, "isotope": "17O", "quadrupole_coupling_size_MHz": 12.8, "highest_NQR_line_MHz": 3.42}, "N1": {"Vzz_1e21_V_per_m2": -6.09, "asymmetry": 0.56, "isotope": "14N", "quadrupole_coupling_size_MHz": 3.01, "highest_NQR_line_MHz": 2.68}, "N2": {"Vzz_1e21_V_per_m2": -9.8, "asymmetry": 0.12, "isotope": "14N", "quadrupole_coupling_size_MHz": 4.84, "highest_NQR_line_MHz": 3.78}, "N3": {"Vzz_1e21_V_per_m2": -5.93, "asymmetry": 0.29, "isotope": "14N", "quadrupole_coupling_size_MHz": 2.93, "highest_NQR_line_MHz": 2.41}, "N4": {"Vzz_1e21_V_per_m2": 1.77, "asymmetry": 0.24, "isotope": "14N", "quadrupole_coupling_size_MHz": 0.873, "highest_NQR_line_MHz": 0.708}, "Cl": {"Vzz_1e21_V_per_m2": 33.9, "asymmetry": 0.05, "Vzz_axis": "towards a neighbouring C", "isotope": "35Cl", "quadrupole_coupling_size_MHz": 67.0, "highest_NQR_line_MHz": 33.5}}}, "ground_state": {"method": "r²SCAN+rVV10", "program": "dft", "energy_above_hull_meV_per_atom": 354, "magnetic_order": "none"}, "notes_on_the_results": {"notes": ["Among the atoms of Cl, Vzz lies along 2 different directions.", "By Löwdin's projections, Cl's p orbital along the axis of Vzz holds 1.32 electrons, and the two across it 1.96 each on average. These counts move charge from anions to cations, so they compare only between sites with like neighbours, and to about 0.03 electron. In our tests such counts followed large changes of a gradient, but not always those of about 10%.", "Where the asymmetry is near 1, Vzz's sign and axis say little.", "The remaining notes are on the crystal's structure and ground state.", "Its volume ends 6% smaller than in the measured structure from which it began. The calculation leaves out thermal and zero-point expansion."]}, "run_times": {"this_property": ["r²SCAN+rVV10 single point with electric field gradients (68 atoms, 60 k-points): 43 s on 16 vCPUs (Intel Xeon).", "r²SCAN+rVV10 single point (68 atoms, 60 k-points): 61 s on 16 vCPUs (Intel Xeon).", "Together these used 28 vCPU-minutes."]}}